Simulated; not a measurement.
{"formula": "Ti3NbN4", "space_group": "Pm-3m", "property": "orbital make-up of the electronic states", "method": {"name": "r²SCAN, with Löwdin's projections of the states", "program": "our DFT code", "known_error": "In our tests on 61 crystals, our DFT code and VASP agreed within 0.05 eV on a centre and 1 point on a share nine times in ten, but another choice of orbitals often changes a share by 10 to 60% of itself, and typically moves a centre by 0.1 eV, or by 0.3 for an early metal's d and 0.7 for a metal's p."}, "notes": ["Our DFT code projects the states on free atoms' orbitals, made orthogonal by Löwdin's method, and our own script averages over energy, so counts and shares are approximate.", "A shell's centre is the mean energy of the middle 80% of its filled states, over all its element's atoms, and its marks are the means around their 10% and 90% points. Its count includes its share of the bonds, so a formally empty shell has one too.", "What a shell has below the lowest energy that is counted, as in the 2s bands of N, O and F, is left out, so its count can be short.", "Energies are from the Fermi level, and states are counted down to −12 eV. A shell may have gaps between its marks, so its centre is a mean and needn't be a level. Weight in a distant band can pull a mark far out, and the centre too.", "Densities of states are of both spins, and are converged to about 5%, except beside narrow peaks and in dips. Those at the Fermi level are averaged over about 0.1 eV, so beside a steep edge they take in its tail.", "The rest of the states lies in shells that aren't named, such as most elements' outer s, or in no orbital, as between the atoms. Most metals' empty p shells aren't projected on, so their neighbours' counts and shares take in part of that weight."], "values": {"filled_shells": {"Ti 3d": {"electrons_per_atom": 2.5, "centre_eV": -3.91, "lower_mark_eV": -6.9, "upper_mark_eV": -0.4}, "Nb 4d": {"electrons_per_atom": 3.3, "centre_eV": -4.87, "lower_mark_eV": -7.6, "upper_mark_eV": -0.6}, "N 2p": {"electrons_per_atom": 4.2, "centre_eV": -5.79, "lower_mark_eV": -7.5, "upper_mark_eV": -3.7}}, "states_at_the_fermi_level_per_eV_per_atom": 0.43, "mean_states_per_eV_per_atom_in_ranges_from_the_fermi_level": {"−1.5 to 0 eV": 0.31, "−0.3 to 0 eV": 0.4, "0 to 0.3 eV": 0.47, "0 to 1.5 eV": 0.7}, "shares_at_the_fermi_level_percent": {"Ti 3d": 66, "Nb 4d": 17, "N 2p": 14, "the rest": 3}, "states_at_the_fermi_level_per_eV_per_atom_of_its_element": {"Ti 3d": 0.76, "Nb 4d": 0.6, "N 2p": 0.12}}, "structure": {"cell": {"a": 4.285}, "sites": [["Ti", "3c", 0, 0.5, 0.5], ["Nb", "1a", 0, 0, 0], ["N", "1b", 0.5, 0.5, 0.5], ["N", "3d", 0.5, 0, 0]], "relaxed_in": "r²SCAN", "starting_structure": "an ordered model of a disordered alloy, made by putting other elements into a structure from the Materials Project or the Crystallography Open Database and relaxing it with the learned potential PET-OMat"}, "ground_state": {"method": "r²SCAN", "program": "our DFT code", "energy_above_hull_meV_per_atom": 61, "magnetic_order": "none"}, "notes_on_the_results": {"notes": ["Within 1.5 eV of the Fermi level the density of states, per eV and atom and averaged over about 0.1 eV, is highest (1.32) at the upper end of that range. Within 1.5 eV of the Fermi level it is lowest (0.18) at the lower end of that range."]}, "run_times": {"this_property": ["Our DFT code, r²SCAN single point with density of states (8 atoms, 8×8×8 k-mesh, 15×15×15 k-mesh for the density of states): 9 s on 4 vCPUs (AMD EPYC)."]}}